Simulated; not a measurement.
{"formula": "KFe2Br8", "space_group": "C2/m", "property": "refractive index and optical absorption", "method": {"name": "r²SCAN+U+rVV10 by independent particles, moved to HSE06's gap, without excitons, local fields, phonons or spin–orbit coupling", "program": "dft", "known_error": "We have no test on magnets, and in our tests on 54 other crystals with direct gaps over 1.2 eV, it missed the refractive index measured below the gap by 3% on average."}, "notes": ["In a magnet one shift for all transitions is crude, and those within an ion's own shell, which colour many such crystals, are missing. Local fields would lower the index and the absorption most for light polarised perpendicular to its layers. In our tests on four layered semiconductors, that index less the one within the layers was 0.2 to 0.6 too high, so a large birefringence may be half the real one, and a small one many times too small or of the wrong sign.", "The onsets share the error of HSE06's gap. In our tests on 44 magnetic insulators of 3d metals, HSE06 missed the measured gap, mostly an edge of absorption, by 0.7 eV on average, and was usually too wide.", "The remaining notes are on the crystal's structure and ground state.", "In our tests on five chlorides and bromides, the gap in r²SCAN with a U was up to 1.5 eV too narrow.", "r²SCAN+U+rVV10 can choose the wrong magnetic order, or give one to a crystal that really has none."], "caution": "The crystal's structure or ground state is in some doubt; see the notes after the results.", "values": {"refractive_index_at_long_wavelengths": 2.06, "electronic_permittivity": 4.31, "refractive_index_at_589_nm": 2.11, "refractive_index_at_589_nm_by_polarisation": {"along a": 1.81, "along b": 1.95, "perpendicular to the ab plane": 2.54}, "birefringence_at_long_wavelengths": 0.573, "birefringence_at_589_nm": 0.725, "abbe_number": null, "onset_of_direct_absorption_at_1_per_μm_eV": 1.5, "onset_above_band_gap_eV": 0.08, "onset_of_direct_absorption_at_10_per_μm_eV": 1.77, "direct_absorption_at_589_nm_per_μm": 5.5, "efficiency_of_an_ideal_solar_cell_0.5_μm_thick_by_direct_absorption_percent": 30.1}, "structure": {"cell": {"a": 11.984, "b": 10.925, "c": 6.243, "beta": 100.68}, "sites": [["K", "2a", 0, 0, 0], ["Fe", "4i", 0.2403, 0, 0.6358], ["Br", "4i", 0.2581, 0, 0.2707], ["Br", "4i", 0.4394, 0, 0.782], ["Br", "8j", 0.1467, 0.1751, 0.7223]], "relaxed_in": "r²SCAN+U+rVV10 (U = 2.5 eV on Fe)", "starting_structure": "a calculated one from the Alexandria database"}, "ground_state": {"method": "r²SCAN+U+rVV10", "program": "dft", "energy_above_hull_meV_per_atom": 115, "magnetic_order": "antiferromagnetic"}, "notes_on_the_results": {"notes": ["Every transition is moved up by 0.68 eV, which makes the least direct gap 1.42 eV, as in HSE06. That is also its band gap.", "The transition across r²SCAN+U+rVV10's least direct gap is forbidden or nearly so: its Kane energy 2|p|²/m is under 0.01 eV. No transition at that point up to 3.0 eV higher has a mean Kane energy of 1 eV.", "Some polarisation reaches 1 per μm at 1.48 eV, and at 1.75 eV all of them do, a spread of 0.27 eV. The first polarisation lies along b and the last at 33° from a, 90° apart.", "Up to 8 eV, the mean ε₂, smoothed by 0.1 eV, has peaks of 2.9 at 1.8 eV, 3.3 at 2.3 eV, 4.2 at 3.2 eV and 1.3 at 6.0 eV.", "Light of 589 nm lies above the direct gap, so the index there is the real part of a complex one, which we haven't tested and which can change fast with the wavelength. The mean index doesn't rise from 656 nm to 486, where it is 2.13 and 2.00, so it has no Abbe number.", "The mean indices, the absorption, its onsets and the efficiency are from n and k averaged over the three principal polarisations, whose permittivities are the eigenvalues of the complex tensor. The electronic permittivity is the mean of those eigenvalues in the static limit, and so needn't be the mean index squared. At 589 nm the three polarisations have indices of 1.88, 1.95 and 2.50, and coefficients 4πk/λ of 2.2, 0.75 and 14 per μm. The principal polarisations aren't all linear here, so their indices differ from those of linear ones, which give the birefringence. The onsets that are given for single polarisations are for linear ones, which needn't be these. Where the polarisations differ much, a real film or powder can be far from their mean, depending on its grains' size and orientation.", "Sunlight (AM1.5G) offers 32.1 mA/cm² above the band gap of 1.42 eV, of which a film 500 nm thick on a mirror, with no reflection at its front, absorbs 29.2. With only the radiative loss of a perfect absorber with that gap, a film's efficiency would be 30.1%.", "The remaining notes are on the crystal's structure and ground state.", "The crystal's relaxation moved far from the starting structure."]}, "run_times": {"this_property": ["HSE06 single point with band energies (22 atoms, 12 k-points, bands at 4 k-points, spin-polarised): 44 s on 32 vCPUs (AMD EPYC).", "r²SCAN+U+rVV10 single point with independent-particle optics (22 atoms, 48 k-points, 253 bands, k·p interpolation between the k-points, spin-polarised): 2.1 min on 16 vCPUs (AMD EPYC).", "r²SCAN+U+rVV10 single point with independent-particle optics (22 atoms, 48 k-points, 1 k-point for the optics, 58 empty bands, spin-polarised): 60 s on 16 vCPUs (AMD EPYC).", "Together these used 73 vCPU-minutes."]}}